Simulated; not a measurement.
{"film": "ZrSi2", "face": "ZrSi₂(021)", "precursor": "ZrCpCl3", "co_reactants": ["SiH2Cl2"], "abbreviations": {"CpH": "cyclopentadiene, C5H6", "Cp": "cyclopentadienyl, C5H5"}, "about": "A calculated cycle of thermal atomic layer deposition (ALD), in growth on one face of the film itself, so it says nothing of nucleation on another material. Its values are calculated, and use a measurement only where they say so. The precursor and the process may never have been tried, and volatility wasn't calculated. * marks an adsorbed species, (g) a gas and (s) a solid. Formulas show which atoms are joined, and no multiple bonds.", "caveat": "In rev-vdW-DF2's tests of this slab with Cl, CO and an adatom, a finer k-mesh than the energies' moved an energy of adsorption by up to 0.02 eV (1.3%), a wider cell (where the site was the same) by 0.03 eV (2.3%), and more held layers by 0.10 eV (7.1%), where the percentages are of those energies' mean size. By rev-vdW-DF2's static energies this ending would take up more Si even at the film's Si-poor limit, so a lone fragment here binds to a face that would probably be partly covered.", "series": ["Thermal ALD on ZrSi₂(021) with SiH2Cl2, in which the metal's precursor changes", "Thermal ALD on ZrSi₂(021) from ZrCpCl3, in which the co-reactant changes", "Thermal ALD from ZrCpCl3 and SiH2Cl2, in which the film or its face changes"], "conditions": "ZrCpCl3 at 10 Pa for 2 s, then SiH2Cl2 at 100 Pa for 10 s, each followed by 5 s in vacuum.", "method": {"slab": "The slab was cut from the crystal at rev-vdW-DF2's lattice (a = 3.698, b = 14.789, c = 3.674 Å), and is 8.9 Å thick, with its lowest 56% of atoms held and Si outermost. In rev-vdW-DF2 it had the lowest surface energy, by only 2.8%, of 36 endings of 9 low-index faces that aren't polar, each in its smallest cell, at chemical potentials midway between those of the film's equilibria with its two neighbouring solids.", "dft": "Plane-wave PAW DFT in our DFT code. Each adsorbed fragment and each step was calculated alone on a slab about 11 to 14 Å wide. Learned potentials proposed poses and paths, and rev-vdW-DF2 gave the structures and the adsorbates' harmonic vibrations. r²SCAN+rVV10, optB88-vdW and RPBE are single points on those. optB88-vdW is close kin to rev-vdW-DF2, so their agreement shows little. RPBE has no dispersion, and can leave a molecule unbound on those structures, which acts as a false barrier to its landing, so its kinetics means little for bulky precursors.", "network": "The steps were listed by rule: the loss of each ligand, the scissions of small fragments, chosen transfers of H and of ligands, and the ways to volatile products. A step outside that list may be faster. A metal complex or silane that any of our cycles doses is taken only in the pose in which it lands, even where a step makes it on the face. Some have a form that is lower by 0.2 to about 2 eV, so such a step can be far too slow. A larger ligand breaks down only by the one or two routes that a rough search with the learned potential PET-MAD found easiest, and takes H in one order. That choice matters: for one Ru precursor, adding other cycles' carbon fragments cut the growth 7 to 600 times, and the precursor's own deposition thousands of times.", "rates": "Harmonic transition-state theory, on the adsorbates' own modes less a saddle's lowest, with those under 50 cm⁻¹ raised to that, and ideal gases with their full entropy. There's no tunnelling, and equivalent paths count once. Diffusion and a molecule's landing in its adsorbed state are assumed to have no barrier. An atom joins or leaves a solid, with no barrier, as a bare adatom. On a flat face a lone one usually lies well above the solid, so the last ligand may leave more easily at a real step or island. A metal atom can also do so with one of the face's O, as at a kink, and in a further run with one halogen. Either can give etching, which may or may not be real. Where DFT's layers of a compound film's own elements, or of Al or Zn, gather into islands, atoms also pass straight between those and the solids, which can speed etching as well as growth, though a step's values are a lone adatom's. Other atoms first have to leave theirs.", "simulation": "Our own mean-field rate equations, with 15 sites a nm² and nothing fitted to measurements, ran from the clean face for up to 100 cycles. Residues can go on building up for thousands, so even a growth that isn't marked as still changing may later fall, or stop. By-products never return, one with a metal, Si or B but no C or H leaves no faster than its vapour pressure in that functional allows (where it isn't also a reactant, and the calculated solids and 100 Pa of O2 can make it up; RPBE's is often many powers of ten above the others', and can give false etching), and the face keeps its structure. In a cycle, residues stay on top and block the face, and a solid that their chemical potentials favour is only noted. The precursor was also run by itself, on the steps that all its cycles on this face share, and once more with its metal's carbides, nitrides, oxides and phosphides free to grow and one atomic layer of the film within reach. Any carbon of its own can also become graphite, with no barrier, in a third such run, and in no other. In those three its own O, and its N except on a nitride, are crowded as its other fragments are. No other solid has a surface of its own, so the model can miss the growth of an oxide that ends a real window. The cycles ended sooner only where they repeated exactly, or were very slow to integrate. Any others are marked as still changing if their deposit varied by over 5% plus 0.005 atoms a nm² in the last 30, unless they swing. A swing's mean can depend on the time steps. The metal and each calculated compound of the film's two elements can grow, with no barrier to nucleation or to mixing, though a bare metal atom reaches a compound only through its pure solid, and one atomic layer of the earlier film can react in each cycle, or in the whole of a reactant's run by itself. Many windows rest on that depth. Si or B that nothing takes up stays adsorbed, so its dose limits itself by assumption. Bare foreign adatoms that are under 1e-20 a site name no solid, unless the face also holds islands of them, or bare carbon chains.", "crowding": "A fragment's binding weakens as in DFT's layers of it, or of one with the same two or more atoms other than H, and steeply beyond the densest, which a small cell can make too sharp for a large ligand. Any other, and NH3, is raised by the layer's spreading pressure times its van der Waals footprint, and if it's volatile by at most its binding. Any attraction in DFT's layers is left out, unless single atoms gather into islands. A gas with a calculated vapour pressure counts as volatile above 1e-4 Pa, a sharp switch that can itself start or stop the growth. Only this cycle's own layers lend their curves, so another cycle on this face may crowd the same fragment differently. A molecule that may lie on top of the layer takes almost no room, so one that evaporates slowly can pile up past a layer. A metal complex's saddle is raised as its reactants are, and any other by the mean of its two sides. There are no hydrogen bonds between unlike species, so NH3 and H2O are hindered too much. In 5678 of our rev-vdW-DF2 calculations of a fragment or a saddle in a layer of another, made after this rule was chosen, the mean rise was 0.52 eV, and 0.80 eV by this rule, whose mean error was 0.50 eV (77% of the rises' mean size). 40% of those layers were of O, CO, Cl or F, and 75% on pure metals. A full layer can jam, since a step's products need their whole size in it, which can give a false lack of growth. Growth can be very sensitive to those sizes: making one residue 7% smaller cut one cycle's a hundredfold, and giving fragments that differ only in H their own sizes, in place of one, moved some onsets by over 200 K, in several functionals alike. The model also assumes that H crowds only H, that bare metal atoms crowd only each other, that a co-reactant's own O, N, halogen, Si, B, Al or Zn species crowd only each other (but for O beside a halide or oxide precursor), and that all the rest crowd each other. In DFT's layers those groups do crowd each other. The assumption stands in for a real layer's defects and for reactions on top of it, so the groups' amounts can add up to more than a real face holds. One further run has a single group. Where a layer was calculated in two cells, and its lone fragment binds more strongly in the wider one than in the narrower, that gain is left out, as is any smaller repulsion."}, "checks_against_measurements": ["This model missed our pass mark against published processes (70% of each outcome right, and temperatures within 50 K, better than guessing their median and 75% in order). So did an earlier version, whose cases guided its changes. It ran at its own doses, on flat faces, and is fitted to no case, but wasn't built blind to any. Growth counted, self-limited or not, at any temperature that the paper tried, unless one foreign solid stayed favoured. The figures are rev-vdW-DF2's. Its new cases are too few for a pass. Of 6 processes that grew the metal, it grew it in 3, but all of those are just old cases with one more dose. In 6 that grew an oxide or a nitride, it grew no metal, but nothing else either. For 7 precursors, its temperatures of decomposition were a mean 219 K from the published ones (42% of the absolute temperature; +162 K with its sign), or 120 K (23%; +40 K) if their carbon can become graphite, against 85 K for guessing their median. Many of the published ones are only upper bounds, and one is disputed. On the old cases, which are no test of the changes, it grew the metal in 19 of the 24 that did (RPBE in 4, and rev-vdW-DF2 in 2 if every adsorbate crowds every other), and wrongly in 3 of the 11 that didn't. It was off by 78 K (16%; +58 K) in 18 lowest reported temperatures of growth, against 47 K for guessing, and by 267 K (50%; +255 K) in 8 of decomposition, or 126 K (24%; +37 K) with graphite, against 86 K. Temperatures outside 50 to 650 °C count as those ends, and without graphite 9 of the 15 precursors didn't decompose below 650 °C. Most of the processes that grew the metal burn the ligands of Ru, Rh or Ir, and none confirms the model's growth from a chloride, or of a silicide or an aluminide.", "The model also missed our pass mark on published processes for Co, Cu, Ni, Pt, W and four nitrides, with no silicide or aluminide among them. They were listed beforehand, but the model was then changed after runs on closely related cycles, and a few weren't calculated. In rev-vdW-DF2 it grew the metal in 13 of 15 that did (7 if every adsorbate crowds every other, and 4 in RPBE), though two of those were only a Cu precursor's own decomposition. The count stayed at 13 until more of nitrogen's steps were added, which made it 14, but that came after these results had been seen, so the gain is no test. It grew the metal in just 2 of 12 more that had been set aside as poorer tests. It grew a conducting nitride in 2 of 10 that did, and only from 450 °C. Of 28 that gave an oxide, another nitride or nothing, it wrongly grew the conductor in 11 (4 with that crowding), and nothing in 14. With O₂ or O₃ as the only co-reactant, all 12 processes of Co, Cu, Ni and W really gave oxides, but it gave the metal in 7. It was off by a mean 122 K (23% of the absolute temperature; +89 K with its sign) in 11 lowest reported temperatures of growth, most of all on the nitrides, against 79 K for guessing their median. In 11 temperatures of decomposition, many only bounds and none on Cu or Ni, it was off by 264 K (51%; +264 K), or 135 K (26%; +84 K) with graphite, against 66 K. Those figures count as 650 °C the 2 that didn't grow below that, and the 7 that didn't decompose (1 with graphite).", "Against the tabulated enthalpies of 26 whole reactions of 12 precursors (halides, carbonyls and RuO₄), for each molecule of precursor, the mean absolute error was 1.57 eV (47% of the mean size) in rev-vdW-DF2, 1.59 (47%) in r²SCAN+rVV10, 1.94 (57%) in optB88-vdW and 1.76 (52%) in RPBE. Every one was too far uphill in every method, so the methods' spread doesn't show this error. VASP repeated three of them in all but RPBE, and was a further 0.05 to 0.36 eV uphill (2% to 13% of the error). In rev-vdW-DF2, 93 differences between them of over 0.3 eV (5.1 on average) were 15% off, and 95% had the right sign. So rev-vdW-DF2 missed our pass mark (0.5 eV and 15%). For 3 that burn two precursors' ligands, the mean absolute error was 5.53 eV (8.9% of the mean size) in rev-vdW-DF2, 4.46 (7.1%) in r²SCAN+rVV10, 5.67 (9.1%) in optB88-vdW and 4.88 (7.8%) in RPBE. So rev-vdW-DF2 missed our pass mark (the same).", "Against 15 barriers of small molecules on Ru, Rh, Ir and NiAl, derived from measurements (three are those of functionals that match molecular beams, one of them RPBE), the mean absolute error was 0.41 eV (46% of the mean size) in rev-vdW-DF2, 0.50 (55%) in r²SCAN+rVV10, 0.35 (39%) in optB88-vdW and 0.16 (18%) in RPBE. On average rev-vdW-DF2 put the 7 from the gas 0.56 eV (77%) too low, the 5 splittings on the surface 0.29 eV (31%) too low and the 3 recombinations 0.28 eV (22%) too high. In rev-vdW-DF2, 29 differences between them of over 0.2 eV (0.87 on average) were 58% off, and 86% had the right sign. So rev-vdW-DF2 missed our pass mark (0.2 eV and 25%, with differences under 50% off and 85% right in sign). RPBE met it. Trends between faces are barely tested. No measured case had a halogen, a precursor or a large ligand, or was on Mo or a silicide.", "Against 9 binding energies of H, O and small molecules on Ru, Rh and Ir, derived from measurements, the mean absolute error was 0.33 eV (29% of the mean size) in rev-vdW-DF2, 0.49 (43%) in r²SCAN+rVV10, 0.33 (29%) in optB88-vdW and 0.29 (25%) in RPBE. In rev-vdW-DF2, all of them were too strong. RPBE's error is mostly that of NH₃ and two alkanes, which it binds too weakly or not at all. In rev-vdW-DF2, 7 differences between them of over 0.2 eV (0.61 on average) were 25% off, and 100% had the right sign. So rev-vdW-DF2 missed our pass mark (0.2 eV and 25%, with differences under 50% off and 85% right in sign). Trends between faces are barely tested. No measured case had a halogen, a precursor or a large ligand, or was on Mo or a compound."], "this_network": {"fragments": 81, "steps": {"with a saddle": 111, "with no saddle on their lowest proposed path": 1, "with an estimated top": 1, "dropped, since a fragment of theirs falls apart by itself": 1}, "layers": 14}, "how_steps_are_given": "Each functional's list is the reaction energy and the barrier (electronic, in eV), and log10 of the rate constant per second at 200, 300 and 400 °C. All are for the bare face, and count from reactants that lie apart, so crowding changes them. A rate is the constant times each reactant's coverage, and a landing's is for one site at its dose's pressure. The bonds and the prefactor are rev-vdW-DF2's, and the prefactor goes with the electronic barrier at 300 °C. The lists of fastest steps rank only scissions, chosen transfers and desorption, and not additions or most other reverse steps, which may be faster.", "cycle": {"simulation": "rev-vdW-DF2's at 400 °C", "outcome": "no growth of ZrSi2, with solid C favoured", "route": "A closed route for one unit of film, which doesn't run at any useful rate. It's pieced together from the commonest steps in any of that simulation's cycles, with a preference for taking up a co-reactant and for ordinary by-products.", "net": {"reaction": "ZrCpCl3(g) + 23/3 SiH2Cl2(g) → ZrSi2(s) + 17/3 SiCl2(g) + 5/2 C2H4(g) + 5/3 H2(g) + 7 HCl(g)", "electronic energy, and free energy at 200, 300 and 400 °C with each gas at 1 bar, in eV": {"rev-vdW-DF2": [14.12, 8.37, 7.23, 6.09], "r²SCAN+rVV10": [16.6, 10.86, 9.71, 8.57], "optB88-vdW": [14.71, 8.97, 7.82, 6.68], "RPBE": [13.4, 7.66, 6.51, 5.37]}, "agreement": "The functionals agree on the sign at 300 °C, where they differ by up to 3.20 eV, or 41% of its mean size."}, "doses": [{"dose": "ZrCpCl3", "sum": "ZrCpCl3(g) + 2 Si* → ZrSi2(s) + 5/3 CHCC* + 5/3 H2(g) + 3 Cl*", "steps": [{"step": "ZrCpCl3(g) → ZrCpCl3*", "rev-vdW-DF2": [-1.55, 0.0, 3.7, 3.7, 3.6], "r²SCAN+rVV10": [-1.54, 0.0, 3.7, 3.7, 3.6], "optB88-vdW": [-1.6, 0.0, 3.7, 3.7, 3.6], "RPBE": [0.1, 0.1, -3.5, -3.0, -2.7]}, {"step": "ZrCpCl3* → ZrCpCl2* + Cl*", "rev-vdW-DF2": [-1.04, 0.13, 11.3, 11.6, 11.8], "r²SCAN+rVV10": [-1.14, 0.12, 11.5, 11.7, 11.9], "optB88-vdW": [-0.93, 0.16, 11.0, 11.3, 11.6], "RPBE": [-0.81, 0.16, 11.0, 11.3, 11.5], "bonds_at_the_saddle": "Zr–Cl 2.92 Å", "log10_prefactor": 12.8}, {"step": "ZrCpCl2* → ZrCpCl* + Cl*", "rev-vdW-DF2": [0.08, 0.78, 4.5, 6.0, 7.0], "r²SCAN+rVV10": [0.02, 0.9, 3.3, 4.9, 6.1], "optB88-vdW": [0.16, 0.81, 4.2, 5.7, 6.8], "RPBE": [0.0, 0.8, 4.4, 5.8, 6.9], "bonds_at_the_saddle": "Zr–Cl 3.54 Å", "log10_prefactor": 12.8}, {"step": "ZrCpCl* → ZrCl* + (Cp)*", "note": "Its top is the highest of several saddles.", "rev-vdW-DF2": [1.06, 1.75, -4.3, -1.1, 1.1], "r²SCAN+rVV10": [1.1, 1.87, -5.6, -2.2, 0.2], "optB88-vdW": [1.05, 1.71, -3.9, -0.8, 1.4], "RPBE": [1.04, 1.67, -3.5, -0.4, 1.7], "bonds_at_the_saddle": "Zr–C 2.59 Å", "log10_prefactor": 14.3}, {"step": "(Cp)* → cyclo[CCHCHCHCH]* + H*", "rev-vdW-DF2": [-0.56, 1.07, 3.6, 5.3, 6.5], "r²SCAN+rVV10": [-0.57, 1.17, 2.5, 4.4, 5.7], "optB88-vdW": [-0.52, 1.09, 3.3, 5.1, 6.3], "RPBE": [-0.41, 0.96, 4.7, 6.2, 7.3], "bonds_at_the_saddle": "C–H 1.67 Å", "log10_prefactor": 14.7}, {"step": "cyclo[CCHCHCHCH]* → cyclo[CCCHCHCH]* + H*", "times": "1/3", "rev-vdW-DF2": [-0.29, 0.83, 6.5, 7.7, 8.6], "r²SCAN+rVV10": [-0.38, 0.84, 6.4, 7.7, 8.5], "optB88-vdW": [-0.27, 0.92, 5.5, 6.9, 7.9], "RPBE": [-0.27, 0.87, 6.1, 7.4, 8.3], "bonds_at_the_saddle": "C–H 1.52 Å", "log10_prefactor": 15.0}, {"step": "cyclo[CCHCHCHCH]* → CHCHCHCHC*", "times": "2/3", "rev-vdW-DF2": [0.36, 0.97, 4.4, 6.0, 7.2], "r²SCAN+rVV10": [0.25, 1.01, 4.0, 5.7, 6.9], "optB88-vdW": [0.32, 0.98, 4.3, 6.0, 7.1], "RPBE": [0.28, 1.07, 3.3, 5.1, 6.5], "bonds_at_the_saddle": "C–C 2.09 Å", "log10_prefactor": 14.6}, {"step": "cyclo[CCCHCHCH]* → CCHCHCHC*", "times": "1/3", "rev-vdW-DF2": [0.86, 1.14, 1.3, 3.4, 4.8], "r²SCAN+rVV10": [0.83, 1.23, 0.3, 2.5, 4.1], "optB88-vdW": [0.78, 1.07, 2.0, 3.9, 5.3], "RPBE": [0.76, 1.13, 1.4, 3.4, 4.9], "bonds_at_the_saddle": "C–C 2.31 Å", "log10_prefactor": 13.4}, {"step": "CHCHCHCHC* → CHCHC* + C2H2*", "times": "2/3", "rev-vdW-DF2": [-0.56, 0.67, 5.6, 6.8, 7.6], "r²SCAN+rVV10": [-0.6, 0.74, 4.9, 6.1, 7.0], "optB88-vdW": [-0.51, 0.76, 4.7, 6.0, 6.9], "RPBE": [-0.32, 1.0, 2.1, 3.9, 5.1], "bonds_at_the_saddle": "C–C 1.97 Å", "log10_prefactor": 12.7}, {"step": "CCHCHCHC* → CHCHCHC* + C*", "times": "1/3", "rev-vdW-DF2": [-0.61, 0.88, 3.6, 5.2, 6.3], "r²SCAN+rVV10": [-0.61, 0.93, 3.0, 4.6, 5.8], "optB88-vdW": [-0.53, 0.89, 3.5, 5.1, 6.2], "RPBE": [-0.19, 0.98, 2.5, 4.2, 5.5], "bonds_at_the_saddle": "C–C 2.18 Å", "log10_prefactor": 12.9}, {"step": "CHCHCHC* → CHCHC* + CH*", "times": "1/3", "rev-vdW-DF2": [-0.64, 1.27, 0.2, 2.5, 4.1], "r²SCAN+rVV10": [-0.81, 1.3, -0.1, 2.3, 3.9], "optB88-vdW": [-0.67, 1.23, 0.6, 2.8, 4.4], "RPBE": [-0.7, 1.26, 0.4, 2.6, 4.2], "bonds_at_the_saddle": "C–C 2.25 Å", "log10_prefactor": 13.6}, {"step": "CHCHC* → CHCC* + H*", "rev-vdW-DF2": [0.22, 1.46, -0.6, 1.8, 3.6], "r²SCAN+rVV10": [0.15, 1.52, -1.3, 1.2, 3.1], "optB88-vdW": [0.23, 1.52, -1.3, 1.3, 3.1], "RPBE": [0.3, 1.57, -1.9, 0.8, 2.7], "bonds_at_the_saddle": "C–H 1.38 Å", "log10_prefactor": 14.6}, {"step": "C2H2* → CHC* + H*", "times": "2/3", "rev-vdW-DF2": [0.2, 0.86, 5.6, 6.9, 7.9], "r²SCAN+rVV10": [0.22, 1.01, 4.0, 5.6, 6.8], "optB88-vdW": [0.19, 0.92, 4.9, 6.4, 7.4], "RPBE": [0.35, 0.99, 4.2, 5.8, 6.9], "bonds_at_the_saddle": "C–H 1.53 Å", "log10_prefactor": 14.5}, {"step": "ZrCl* → Zr* + Cl*", "rev-vdW-DF2": [0.65, 1.32, -1.9, 0.5, 2.3], "r²SCAN+rVV10": [0.66, 1.5, -3.7, -1.0, 1.0], "optB88-vdW": [0.72, 1.37, -2.4, 0.1, 1.9], "RPBE": [0.89, 1.64, -5.3, -2.2, -0.1], "bonds_at_the_saddle": "Zr–Cl 3.28 Å", "log10_prefactor": 12.2}, {"step": "CHC* → C2* + H*", "times": "2/3", "rev-vdW-DF2": [-0.05, 1.24, 1.3, 3.4, 4.9], "r²SCAN+rVV10": [-0.19, 1.27, 1.0, 3.1, 4.7], "optB88-vdW": [-0.07, 1.27, 1.1, 3.2, 4.7], "RPBE": [0.05, 1.32, 0.4, 2.7, 4.3], "bonds_at_the_saddle": "C–H 1.63 Å", "log10_prefactor": 14.3}, {"step": "CH* → C* + H*", "times": "1/3", "rev-vdW-DF2": [0.1, 1.62, -3.0, -0.1, 1.9], "r²SCAN+rVV10": [0.07, 1.73, -4.1, -1.1, 1.0], "optB88-vdW": [0.06, 1.6, -2.8, 0.0, 2.0], "RPBE": [0.19, 1.65, -3.4, -0.5, 1.6], "bonds_at_the_saddle": "C–H 1.68 Å", "log10_prefactor": 14.1}, {"step": "C2* + C* → CCC*", "times": "2/3", "rev-vdW-DF2": [0.04, 1.43, -2.0, 0.6, 2.4], "r²SCAN+rVV10": [0.2, 1.71, -5.0, -1.9, 0.3], "optB88-vdW": [0.09, 1.43, -2.1, 0.5, 2.4], "RPBE": [-0.04, 1.44, -2.2, 0.5, 2.3], "bonds_at_the_saddle": "C–C 1.91 Å", "log10_prefactor": 13.1}, {"step": "CCC* + H* → CHCC*", "times": "2/3", "rev-vdW-DF2": [-0.41, 1.0, 2.8, 4.6, 5.9], "r²SCAN+rVV10": [-0.39, 1.1, 1.7, 3.7, 5.1], "optB88-vdW": [-0.4, 1.05, 2.2, 4.1, 5.5], "RPBE": [-0.48, 0.99, 2.8, 4.6, 5.9], "bonds_at_the_saddle": "C–H 1.51 Å", "log10_prefactor": 13.4}, {"step": "2 H* → H2*", "times": "5/3", "rev-vdW-DF2": [0.97, 1.3, 0.1, 2.5, 4.1], "r²SCAN+rVV10": [1.15, 1.46, -1.6, 1.0, 2.9], "optB88-vdW": [0.96, 1.33, -0.2, 2.1, 3.8], "RPBE": [0.93, 1.29, 0.2, 2.5, 4.1], "bonds_at_the_saddle": "H–H 1.20 Å", "log10_prefactor": 13.8}, {"step": "H2* → H2(g)", "times": "5/3", "rev-vdW-DF2": [0.14, 0.14, 13.0, 13.1, 13.1], "r²SCAN+rVV10": [0.17, 0.17, 13.0, 13.1, 13.1], "optB88-vdW": [0.11, 0.11, 13.0, 13.1, 13.1], "RPBE": [-0.06, 0.0, 13.0, 13.1, 13.1], "log10_prefactor": 14.3}, {"step": "Zr* → Zr(s)", "reaction_energy_eV": {"rev-vdW-DF2": 0.42, "r²SCAN+rVV10": 0.54, "optB88-vdW": 0.37, "RPBE": 0.44}}, {"step": "1/2 Zr(s) + Si* → 1/2 ZrSi2(s)", "times": "2", "reaction_energy_eV": {"rev-vdW-DF2": -0.78, "r²SCAN+rVV10": -0.8, "optB88-vdW": -0.73, "RPBE": -0.72}}]}, {"dose": "SiH2Cl2", "sum": "23/3 SiH2Cl2(g) + 5/3 CHCC* + 3 Cl* → 17/3 SiCl2(g) + 5/2 C2H4(g) + 7 HCl(g) + 2 Si*", "steps": [{"step": "SiH2Cl2(g) → SiH2Cl2*", "times": "23/3", "rev-vdW-DF2": [-0.47, 0.0, 4.9, 4.9, 4.8], "r²SCAN+rVV10": [-0.46, 0.0, 4.9, 4.9, 4.8], "optB88-vdW": [-0.5, 0.0, 4.9, 4.9, 4.8], "RPBE": [0.2, 0.2, -1.0, -0.4, 0.0]}, {"step": "SiH2Cl2* → SiHCl2* + H*", "times": "23/3", "rev-vdW-DF2": [-1.22, 0.1, 11.6, 11.8, 11.8], "r²SCAN+rVV10": [-1.39, 0.11, 11.5, 11.6, 11.7], "optB88-vdW": [-1.15, 0.14, 11.2, 11.4, 11.5], "RPBE": [-1.04, 0.16, 11.0, 11.3, 11.4], "bonds_at_the_saddle": "Si–H 1.63 Å", "log10_prefactor": 12.6}, {"step": "SiHCl2* → SiCl2* + H*", "times": "23/3", "rev-vdW-DF2": [-0.36, 0.43, 9.0, 9.7, 10.1], "r²SCAN+rVV10": [-0.45, 0.49, 8.3, 9.1, 9.7], "optB88-vdW": [-0.3, 0.53, 7.9, 8.8, 9.4], "RPBE": [-0.37, 0.58, 7.3, 8.3, 9.0], "bonds_at_the_saddle": "Si–H 2.02 Å", "log10_prefactor": 13.4}, {"step": "SiCl2* → SiCl* + Cl*", "times": "2", "rev-vdW-DF2": [-0.87, 0.21, 10.0, 10.4, 10.7], "r²SCAN+rVV10": [-0.89, 0.34, 8.7, 9.3, 9.8], "optB88-vdW": [-0.77, 0.26, 9.5, 10.0, 10.3], "RPBE": [-0.78, 0.3, 9.1, 9.6, 10.0], "bonds_at_the_saddle": "Si–Cl 2.30 Å", "log10_prefactor": 12.3}, {"step": "SiCl2* → SiCl2(g)", "times": "17/3", "rev-vdW-DF2": [2.33, 2.33, -7.0, -2.9, 0.0], "r²SCAN+rVV10": [2.73, 2.73, -11.3, -6.4, -3.0], "optB88-vdW": [2.27, 2.27, -6.4, -2.4, 0.4], "RPBE": [1.68, 1.68, -0.1, 2.8, 4.8], "log10_prefactor": 17.6}, {"step": "CHCC* → CCC* + H*", "times": "5/3", "rev-vdW-DF2": [0.41, 1.41, -0.7, 1.7, 3.4], "r²SCAN+rVV10": [0.39, 1.49, -1.5, 1.1, 2.9], "optB88-vdW": [0.4, 1.45, -1.1, 1.4, 3.2], "RPBE": [0.48, 1.47, -1.3, 1.2, 3.0], "bonds_at_the_saddle": "C–H 1.51 Å", "log10_prefactor": 14.1}, {"step": "CCC* → C2* + C*", "times": "5/3", "rev-vdW-DF2": [-0.04, 1.38, -1.0, 1.5, 3.3], "r²SCAN+rVV10": [-0.2, 1.51, -2.3, 0.4, 2.3], "optB88-vdW": [-0.09, 1.35, -0.6, 1.8, 3.5], "RPBE": [0.04, 1.48, -2.0, 0.7, 2.6], "bonds_at_the_saddle": "C–C 1.91 Å", "log10_prefactor": 13.7}, {"step": "SiCl* → Cl* + Si*", "times": "2", "rev-vdW-DF2": [-0.39, 0.64, 5.8, 7.0, 7.8], "r²SCAN+rVV10": [-0.43, 0.83, 3.8, 5.3, 6.4], "optB88-vdW": [-0.43, 0.59, 6.3, 7.4, 8.2], "RPBE": [-0.15, 0.93, 2.7, 4.4, 5.6], "bonds_at_the_saddle": "Si–Cl 2.58 Å", "log10_prefactor": 12.6}, {"step": "C2* + H* → CHC*", "times": "5/3", "rev-vdW-DF2": [0.05, 1.29, -0.3, 2.0, 3.6], "r²SCAN+rVV10": [0.19, 1.46, -2.1, 0.6, 2.4], "optB88-vdW": [0.07, 1.34, -0.8, 1.6, 3.3], "RPBE": [-0.05, 1.27, -0.1, 2.2, 3.8], "bonds_at_the_saddle": "C–H 1.63 Å", "log10_prefactor": 13.4}, {"step": "CHC* + H* → C2H2*", "times": "5/3", "rev-vdW-DF2": [-0.2, 0.66, 6.2, 7.4, 8.2], "r²SCAN+rVV10": [-0.22, 0.8, 4.8, 6.2, 7.2], "optB88-vdW": [-0.19, 0.73, 5.4, 6.7, 7.7], "RPBE": [-0.35, 0.64, 6.4, 7.5, 8.3], "bonds_at_the_saddle": "C–H 1.53 Å", "log10_prefactor": 13.2}, {"step": "C2H2* + H* → CH2CH*", "times": "5/3", "rev-vdW-DF2": [-0.07, 0.8, 5.0, 6.4, 7.4], "r²SCAN+rVV10": [0.02, 0.98, 3.1, 4.9, 6.1], "optB88-vdW": [-0.11, 0.84, 4.6, 6.1, 7.1], "RPBE": [-0.15, 0.86, 4.4, 5.9, 7.0], "bonds_at_the_saddle": "C–H 1.58 Å", "log10_prefactor": 13.5}, {"step": "CH2CH* → CH2* + CH*", "times": "5/3", "rev-vdW-DF2": [-0.15, 0.94, 3.8, 5.4, 6.5], "r²SCAN+rVV10": [-0.27, 1.0, 3.0, 4.8, 6.0], "optB88-vdW": [-0.13, 0.96, 3.5, 5.2, 6.3], "RPBE": [-0.1, 1.06, 2.4, 4.3, 5.6], "bonds_at_the_saddle": "C–C 2.12 Å", "log10_prefactor": 13.6}, {"step": "Cl* + H* → HCl*", "times": "7", "rev-vdW-DF2": [2.0, 2.05, -7.4, -3.5, -0.8], "r²SCAN+rVV10": [2.19, 2.24, -9.5, -5.3, -2.3], "optB88-vdW": [1.99, 2.03, -7.3, -3.4, -0.7], "RPBE": [1.85, 1.85, -5.8, -2.2, 0.3], "bonds_at_the_saddle": "Cl–H 1.30 Å", "log10_prefactor": 14.5}, {"step": "HCl* → HCl(g)", "times": "7", "rev-vdW-DF2": [0.23, 0.23, 12.6, 12.9, 13.1], "r²SCAN+rVV10": [0.24, 0.24, 12.5, 12.8, 13.0], "optB88-vdW": [0.25, 0.25, 12.5, 12.8, 13.0], "RPBE": [-0.18, 0.0, 13.0, 13.1, 13.1], "log10_prefactor": 15.0}, {"step": "C* + H* → CH*", "times": "5/3", "rev-vdW-DF2": [-0.1, 1.52, -2.8, 0.0, 2.0], "r²SCAN+rVV10": [-0.07, 1.66, -4.2, -1.2, 1.0], "optB88-vdW": [-0.06, 1.54, -3.0, -0.1, 1.8], "RPBE": [-0.19, 1.47, -2.2, 0.5, 2.4], "bonds_at_the_saddle": "C–H 1.68 Å", "log10_prefactor": 13.4}, {"step": "CH* + H* → CH2*", "times": "10/3", "rev-vdW-DF2": [0.38, 1.14, 1.2, 3.3, 4.8], "r²SCAN+rVV10": [0.44, 1.33, -0.8, 1.6, 3.4], "optB88-vdW": [0.32, 1.15, 1.1, 3.2, 4.7], "RPBE": [0.29, 1.17, 0.9, 3.0, 4.5], "bonds_at_the_saddle": "C–H 1.63 Å", "log10_prefactor": 13.3}, {"step": "2 CH2* → C2H4*", "times": "5/2", "rev-vdW-DF2": [0.09, 0.79, 3.7, 5.2, 6.3], "r²SCAN+rVV10": [0.14, 0.91, 2.4, 4.1, 5.3], "optB88-vdW": [0.16, 0.86, 2.9, 4.5, 5.7], "RPBE": [0.08, 0.9, 2.5, 4.2, 5.4], "bonds_at_the_saddle": "C–C 2.06 Å", "log10_prefactor": 12.1}, {"step": "C2H4* → C2H4(g)", "times": "5/2", "rev-vdW-DF2": [1.25, 1.25, 4.0, 6.3, 7.8], "r²SCAN+rVV10": [1.45, 1.45, 1.9, 4.5, 6.3], "optB88-vdW": [1.18, 1.18, 4.9, 7.0, 8.4], "RPBE": [0.53, 0.53, 11.8, 12.7, 13.1], "log10_prefactor": 17.3}]}]}, "competing_reactions": {"fastest_steps_of_each_reactant_and_ligand": {"ZrCpCl3*": [{"step": "ZrCpCl3* → ZrCpCl2* + Cl*", "values": "as above"}, {"step": "ZrCpCl3* + Si* → ZrCpCl2* + SiCl*", "rev-vdW-DF2": [-0.65, 0.54, 6.5, 7.5, 8.2], "r²SCAN+rVV10": [-0.71, 0.6, 5.9, 7.0, 7.8], "optB88-vdW": [-0.5, 0.64, 5.4, 6.6, 7.5], "RPBE": [-0.66, 0.5, 7.0, 7.9, 8.6], "bonds_at_the_saddle": "Zr–Cl 2.64 Å, Cl–Si 2.46 Å", "log10_prefactor": 12.3}, {"step": "ZrCpCl3* → ZrCpCl3(g)", "rev-vdW-DF2": [1.55, 1.55, 2.5, 5.2, 7.1], "r²SCAN+rVV10": [1.54, 1.54, 2.6, 5.3, 7.1], "optB88-vdW": [1.6, 1.6, 2.1, 4.8, 6.7], "RPBE": [-0.1, 0.0, 13.0, 13.1, 13.1], "log10_prefactor": 18.9}], "SiH2Cl2*": [{"step": "SiH2Cl2* → SiH2Cl2(g)", "rev-vdW-DF2": [0.47, 0.47, 11.8, 12.5, 12.9], "r²SCAN+rVV10": [0.46, 0.46, 11.8, 12.5, 13.0], "optB88-vdW": [0.5, 0.5, 11.4, 12.1, 12.7], "RPBE": [-0.2, 0.0, 13.0, 13.1, 13.1], "log10_prefactor": 16.6}, {"step": "SiH2Cl2* → SiHCl2* + H*", "values": "as above"}, {"step": "SiH2Cl2* → SiH2Cl* + Cl*", "note": "Its top is the highest of several saddles.", "rev-vdW-DF2": [-1.54, 0.2, 10.3, 10.6, 10.9], "r²SCAN+rVV10": [-1.68, 0.22, 10.1, 10.5, 10.7], "optB88-vdW": [-1.47, 0.24, 9.9, 10.3, 10.6], "RPBE": [-1.26, 0.29, 9.4, 9.9, 10.2], "bonds_at_the_saddle": "Si–Cl 2.07 Å", "log10_prefactor": 12.4}], "(Cp)*": [{"step": "(Cp)* → cyclo[CCHCHCHCH]* + H*", "values": "as above"}]}, "the_precursor_alone": {"about": "One dose and purge of the precursor on the clean face at 400 °C, in rev-vdW-DF2's simulation.", "gases_given_off_less_taken_up_per_nm2": {"H2(g)": 4.6, "ZrCpCl3(g)": -2.6, "ZrCl4(g)": 1.9}, "left_on_each_nm2": {"Si*": 5.1, "CCC*": 2.2, "Zr(cyclo[CCHCHCHCH])*": 0.65, "C2*": 0.55, "CHCC*": 0.34, "Zr(Cp)*": 0.13}, "one_of_its_routes": "ZrCpCl3(g) → 3/4 ZrCl4(g) + 1/4 Zr(cyclo[CCHCHCHCH])* + 3/4 CCC* + 2 H2(g) + 3/4 C2*", "steps": [{"step": "ZrCpCl3(g) → ZrCpCl3*", "values": "as above"}, {"step": "ZrCpCl3* → ZrCpCl2* + Cl*", "values": "as above"}, {"step": "ZrCpCl2* → ZrCpCl* + Cl*", "values": "as above"}, {"step": "ZrCpCl* → Zr(Cp)* + Cl*", "times": "1/4", "rev-vdW-DF2": [-0.16, 0.68, 5.6, 6.9, 7.8], "r²SCAN+rVV10": [-0.2, 0.7, 5.5, 6.8, 7.7], "optB88-vdW": [-0.13, 0.67, 5.8, 7.0, 7.9], "RPBE": [-0.24, 0.46, 8.0, 8.9, 9.5], "bonds_at_the_saddle": "Zr–Cl 3.35 Å", "log10_prefactor": 12.9}, {"step": "ZrCpCl* → ZrCl* + (Cp)*", "times": "3/4", "values": "as above"}, {"step": "Zr(Cp)* → Zr(cyclo[CCHCHCHCH])* + H*", "times": "1/4", "rev-vdW-DF2": [0.34, 1.77, -5.3, -2.3, -0.1], "r²SCAN+rVV10": [0.32, 1.88, -6.6, -3.3, -1.0], "optB88-vdW": [0.43, 1.83, -6.0, -2.9, -0.6], "RPBE": [0.74, 2.05, -8.4, -4.8, -2.3], "bonds_at_the_saddle": "C–H 2.03 Å", "log10_prefactor": 13.2}, {"step": "(Cp)* → cyclo[CCHCHCHCH]* + H*", "times": "3/4", "values": "as above"}, {"step": "cyclo[CCHCHCHCH]* → CHCHCHCHC*", "times": "3/4", "values": "as above"}, {"step": "CHCHCHCHC* → CHCHC* + C2H2*", "times": "3/4", "values": "as above"}, {"step": "CHCHC* → CHCC* + H*", "times": "3/4", "values": "as above"}, {"step": "CHCC* → CCC* + H*", "times": "3/4", "values": "as above"}, {"step": "C2H2* → CHC* + H*", "times": "3/4", "values": "as above"}, {"step": "ZrCl* + Cl* → ZrCl2*", "times": "3/4", "rev-vdW-DF2": [-0.06, 0.8, 4.3, 5.8, 6.8], "r²SCAN+rVV10": [-0.02, 0.86, 3.7, 5.2, 6.4], "optB88-vdW": [-0.09, 0.76, 4.8, 6.1, 7.2], "RPBE": [-0.01, 0.59, 6.5, 7.6, 8.4], "bonds_at_the_saddle": "Zr–Cl 3.57 Å", "log10_prefactor": 12.8}, {"step": "ZrCl2* + Cl* → ZrCl3*", "times": "3/4", "rev-vdW-DF2": [0.0, 0.9, 3.4, 5.0, 6.2], "r²SCAN+rVV10": [0.05, 1.07, 1.5, 3.5, 4.9], "optB88-vdW": [-0.07, 0.87, 3.6, 5.2, 6.4], "RPBE": [0.04, 0.98, 2.5, 4.3, 5.6], "bonds_at_the_saddle": "Zr–Cl 3.36 Å", "log10_prefactor": 12.9}, {"step": "ZrCl3* + Cl* → ZrCl4*", "times": "3/4", "rev-vdW-DF2": [0.67, 0.88, 3.5, 5.2, 6.3], "r²SCAN+rVV10": [0.8, 0.85, 3.9, 5.5, 6.6], "optB88-vdW": [0.62, 0.77, 4.7, 6.1, 7.1], "RPBE": [0.74, 0.74, 4.6, 6.1, 7.1], "bonds_at_the_saddle": "Zr–Cl 3.19 Å", "log10_prefactor": 12.9}, {"step": "ZrCl4* → ZrCl4(g)", "times": "3/4", "rev-vdW-DF2": [1.64, 1.64, 0.9, 3.8, 5.8], "r²SCAN+rVV10": [1.64, 1.64, 1.0, 3.8, 5.8], "optB88-vdW": [1.61, 1.61, 1.2, 4.0, 6.0], "RPBE": [-0.02, 0.0, 13.0, 13.1, 13.1], "log10_prefactor": 18.2}, {"step": "CHC* → C2* + H*", "times": "3/4", "values": "as above"}, {"step": "2 H* → H2*", "times": "2", "values": "as above"}, {"step": "H2* → H2(g)", "times": "2", "values": "as above"}]}, "by_thermodynamics": {"about": "Each reactant's most favourable overall reaction by itself or with the film, whatever its rate, among the calculated solids and this network's gases, by rev-vdW-DF2's free energy at 300 °C.", "ZrCpCl3": {"reaction": "21/4 ZrSi2(s) + ZrCpCl3(g) → 11/2 ZrSi(s) + 5 SiC(s) + 3/4 ZrCl4(g) + 5/2 H2(g)", "electronic energy, and free energy at 200, 300 and 400 °C with each gas at 1 bar, in eV": {"rev-vdW-DF2": [-2.06, -3.41, -3.58, -3.75], "r²SCAN+rVV10": [-2.78, -4.14, -4.31, -4.47], "optB88-vdW": [-2.51, -3.87, -4.03, -4.2], "RPBE": [-0.85, -2.2, -2.37, -2.54]}, "agreement": "The functionals agree on the sign at 300 °C, where they differ by up to 1.94 eV, or 54% of its mean size."}, "SiH2Cl2": {"reaction": "1/2 ZrSi2(s) + SiH2Cl2(g) → 2 Si(s) + 1/2 ZrCl4(g) + H2(g)", "electronic energy, and free energy at 200, 300 and 400 °C with each gas at 1 bar, in eV": {"rev-vdW-DF2": [-0.41, -0.66, -0.7, -0.75], "r²SCAN+rVV10": [-0.39, -0.64, -0.68, -0.73], "optB88-vdW": [-0.57, -0.82, -0.86, -0.91], "RPBE": [-0.38, -0.63, -0.67, -0.72]}, "agreement": "The functionals agree on the sign at 300 °C, where they differ by up to 0.19 eV, or 26% of its mean size."}}, "decomposition_in_the_gas": {"method": "Single points in Gaussian bases in our DFT code, on PBE0-D3(BJ) structures, for the single steps that a search with the learned potential OrbMol-v2 found likeliest. Saddles have transition-state theory's rates, and bonds that break without one a ceiling, from rejoining at every collision. The rates are for 10 Pa of the vapour in 100 Pa of N2, and are forward ones alone, so less is lost where the products rejoin. Surfaces, chains and routes of several steps aren't counted, and can be far faster. Against 5 measured rates of silanes' and aluminium alkyls' eliminations at high pressure, the rates were off by a mean factor of 18.1 in ωB97M-V, 19.8 in PBE0-D3(BJ) and 86.0 in r²SCAN-D4. As free-energy barriers, in ωB97M-V, 8 differences between them of over 0.2 eV (0.68 on average) were 29% off, and 100% had the right sign. So ωB97M-V missed our pass mark (tenfold, with differences under 50% off and 85% right in sign). No transition metal's rate was checked, nor the slowing at low pressure. These rates aren't in the simulation.", "ZrCpCl3": {"fastest_at_400_°C": "ZrCpCl3 → ZrCl3 + Cp", "log10 of a ceiling on the calculated channels' forward rate per second at 200, 300 and 400 °C": {"ωB97M-V": [-26.3, -18.4, -12.9], "PBE0-D3(BJ)": [-25.7, -17.9, -12.4], "r²SCAN-D4": [-24.3, -16.7, -11.4], "ωB97M(2)": [-27.6, -19.5, -13.8], "CCSD(T)": [-27.1, -19.1, -13.4]}}, "SiH2Cl2": {"fastest_at_400_°C": "SiH2Cl2 → SiHCl + HCl", "log10 of the calculated channels' forward rate per second at 200, 300 and 400 °C": {"ωB97M-V": [-18.9, -13.3, -9.4], "PBE0-D3(BJ)": [-17.4, -12.1, -8.4], "r²SCAN-D4": [-18.2, -12.7, -8.9], "ωB97M(2)": [-19.7, -14.0, -10.0], "CCSD(T)": [-19.3, -13.6, -9.7]}}}}, "simulated_growth": {"about": "Simulated every 25 °C. Growth is the metal's atoms a nm² in the last cycle, and counts from 0.15. It's unlimited, as in chemical vapour deposition, if it's over 30 or if a dose of the precursor by itself still deposits over a quarter as much after 200 to 1,900 s of it, on the shared steps, which lack any traps or routes that this cycle's add. That deposit may then still be changing, by tenfold or more. What one reactant deposits otherwise is named at about that share, and etching is a net loss of the metal. Such rates assume an endless supply of gas. Self-limited growth needn't be saturated, since the cycle may clear the residues that stop a reactant by itself. A window is where growth is self-limited, the metal's share of the deposit is within 9 at.% of the film's, the precursor doesn't go on depositing with its residues, and no foreign solid is named. One is named only if it's favoured at the end of every dose (in unlimited growth, of the precursor's), among the elements and the incomplete set of compounds, nearly all binary, that were calculated. The face also has to hold over one atom a nm² of each of its foreign elements, even if only in whole ligands, so a solid may be favoured within a window too. Of several, the one that gains most for each of its atoms is named, though another may be more stable. All four functionals put every checked deposition from a halide, a carbonyl or RuO4 too far uphill, by about half of its enthalpy's mean size, so a lack of growth, or etching, may be false even where they agree.", "doubt": "The precursor's carbon has no sink in the model's main runs, so any that stays shuts the face, and limits the growth by assumption. A lack of deposition by the precursor alone, or a window's upper end, is therefore no sign that it's stable. In the other limit, if its carbon can also become graphite with no barrier, which may be too easy, the precursor alone first goes on depositing at 450 °C in rev-vdW-DF2. Only bare C atoms and chains become graphite, so any other fragments can jam the face, and delay that by over 100 K. Near or below the simulated amounts of Cl*, DFT's layers rebuild the face or react, so their saturation is unsure, and a real face may go on reacting.", "rev-vdW-DF2": {"outcomes": {"50 to 200 °C": "no growth of ZrSi2, with solid ZrCl3 favoured", "225 to 325 °C": "no growth of ZrSi2", "350 to 375 °C": "no growth of ZrSi2, with solid SiC favoured", "400 to 575 °C": "no growth of ZrSi2, with solid C favoured", "600 to 650 °C": "no growth of ZrSi2, with solid SiC favoured"}, "°C": [100, 150, 200, 250, 300, 350, 400], "Zr in a cycle": [0, 0, 0, 0, 0, 0, 0], "Si in a cycle": [0, 0, 0, 0, 0, 0, 0], "Zr from the precursor alone, with no sink for its carbon": [0, 0, 0, 0, 0, 0, 0], "Zr from the precursor alone, if its residues can form solids, and its carbon graphite, with no barrier": [0, 0, 0, 0, 0.011, 0.0082, 0.016], "C left in broken ligands by its first dose": [0, 0, 0, 0.0075, 0.15, 1.7, 12], "at_400_°C_where_the_cycles_give_no_growth": {"left_on_each_nm2": {"Si*": 10, "CCC*": 4.7, "CHCC*": 0.59}, "most_limiting_step": "SiH2Cl2* → SiHCl2* + H*, in the dose and purge of SiH2Cl2. Its barrier on the bare face is 0.10 eV. Made ten times faster both ways, it raises the growth a few cycles later from 4.1e-05 to 0.00023, the most of 25 tried that pile up no residue. Over the last 20 of 200 more cycles the mean growth is 0.00018 with that haste, and 4e-05 without."}}, "r²SCAN+rVV10": {"outcomes": {"50 to 250 °C": "no growth of ZrSi2, with solid ZrCl3 favoured", "275 to 375 °C": "no growth of ZrSi2", "400 to 650 °C": "no growth of ZrSi2, with solid SiC favoured"}, "°C": [100, 150, 200, 250, 300, 350, 400], "Zr in a cycle": [0, 0, 0, 0, 0, 0, 0], "Si in a cycle": [0, 0, 0, 0, 0, 0, 0], "Zr from the precursor alone, with no sink for its carbon": [0, 0, 0, 0, 0, 0, 0], "Zr from the precursor alone, if its residues can form solids, and its carbon graphite, with no barrier": [0, 0, 0, 0, 0, 0.01, 0.0061], "C left in broken ligands by its first dose": [0, 0, 0, 0, 0.022, 0.24, 3.7], "at_400_°C_where_the_cycles_give_no_growth": {"left_on_each_nm2": {"Si*": 12, "Cl*": 2.6, "CCC*": 0.87, "CHCC*": 0.16}}}, "optB88-vdW": {"outcomes": {"50 to 250 °C": "no growth of ZrSi2, with solid ZrCl3 favoured", "275 to 300 °C": "no growth of ZrSi2", "325 to 375 °C": "no growth of ZrSi2, with solid SiC favoured", "400 to 450 °C": "no growth of ZrSi2, with solid C favoured", "475 to 650 °C": "no growth of ZrSi2, with solid SiC favoured"}, "°C": [100, 150, 200, 250, 300, 350, 400], "Zr in a cycle": [0, 0, 0, 0, 0, 0, 0], "Si in a cycle": [0, 0, 0, 0, 0, 0, 0], "Zr from the precursor alone, with no sink for its carbon": [0, 0, 0, 0, 0, 0, 0], "Zr from the precursor alone, if its residues can form solids, and its carbon graphite, with no barrier": [0, 0, 0, 0, 0.011, 0.0085, 0.057], "C left in broken ligands by its first dose": [0, 0, 0, 0.0082, 0.12, 1.2, 11], "at_400_°C_where_the_cycles_give_no_growth": {"left_on_each_nm2": {"Si*": 7.7, "CCC*": 4.7, "CHCC*": 0.6}, "most_limiting_step": "SiH2Cl2* → SiHCl2* + H*, in the dose and purge of SiH2Cl2. Its barrier on the bare face is 0.14 eV. Made ten times faster both ways, it raises the growth a few cycles later from 9.3e-05 to 0.00045, the most of 26 tried that pile up no residue. Over the last 20 of 200 more cycles the mean growth is 0.00039 with that haste, and 9.2e-05 without."}}, "RPBE": {"outcomes": {"50 to 450 °C": "no growth of ZrSi2", "475 °C": "no growth of ZrSi2, with solid SiC favoured", "500 to 650 °C": "no growth of ZrSi2, with solid C favoured"}, "°C": [100, 150, 200, 250, 300, 350, 400], "Zr in a cycle": [0, 0, 0, 0, 0, 0, 0], "Si in a cycle": [0, 0, 0, 0.0053, 0, 0.0066, 0.0059], "Zr from the precursor alone, with no sink for its carbon": [0, 0, 0, 0, 0, 0, 0], "Zr from the precursor alone, if its residues can form solids, and its carbon graphite, with no barrier": [0, 0, 0, 0, 0, 0, 0], "still_changing_in_the_last_cycle": "400 °C", "C left in broken ligands by its first dose": [0, 0, 0, 0, 0, 0, 0], "at_400_°C_where_the_cycles_give_no_growth": {"left_on_each_nm2": {"Si*": 6.6, "C*": 0.21, "Cl*": 0.13}}}, "rev-vdW-DF2, if every adsorbate crowds every other": {"50 to 375 °C": "no growth of ZrSi2", "400 to 475 °C": "no growth of ZrSi2, with solid C favoured", "500 to 625 °C": "no growth of ZrSi2", "650 °C": "self-limited growth"}, "rev-vdW-DF2, if a metal atom can join or leave the film with one halogen, as at a kink": {"50 to 200 °C": "no growth of ZrSi2, with solid ZrCl3 favoured", "225 to 300 °C": "no growth of ZrSi2", "325 to 375 °C": "no growth of ZrSi2, with solid SiC favoured", "400 to 550 °C": "no growth of ZrSi2, with solid C favoured", "575 to 650 °C": "no growth of ZrSi2, with solid SiC favoured"}}, "one_simulated_cycle": {"about": "Cycle 100 of rev-vdW-DF2's simulation at 400 °C, on each nm². Only the largest amounts are given.", "doses": [{"dose": "ZrCpCl3", "gases_given_off_less_taken_up": {"H2(g)": 0.14}, "left_after_its_purge": {"Si*": 10, "CCC*": 5.0, "CHCC*": 0.32}, "change_in_solids": {}}, {"dose": "SiH2Cl2", "gases_given_off_less_taken_up": {"SiH2Cl2(g)": -28, "SiCl2(g)": 28, "H2(g)": 28, "HCl(g)": 0.007}, "left_after_its_purge": {"Si*": 10, "CCC*": 4.7, "CHCC*": 0.59}, "change_in_solids": {}}]}, "simulated_window_up_to_400_°C": {"rev-vdW-DF2": "none", "r²SCAN+rVV10": "none", "optB88-vdW": "none", "RPBE": "none", "agreement": "No functional has one.", "rev-vdW-DF2, if every adsorbate crowds every other": "none", "rev-vdW-DF2, if a metal atom can join or leave the film with one halogen, as at a kink": "none"}}